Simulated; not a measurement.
{"formula": "Mg7FeSi4O16", "space_group": "P-1", "property": "magnetic ordering temperature, exchange couplings and magnons", "method": {"name": "r²SCAN+U (U = 2.5 eV on Fe) fit to collinear orders' energies, with a classical Monte Carlo", "program": "The DFT code and UppASD 6.0.2", "known_error": "On oxides and fluorides with a U it was mostly too low, and came within a quarter of the measured ordering temperature for 7 of 9 in our first test but only 1 of 11 in a second, where it gave 0.1 to 2 times the measured one, and it was far too high for a ferromagnetic iodide."}, "notes": ["These values belong to the calculated collinear order, which may well not be the real one, and another order would have others.", "The couplings are from the energies of collinear orders, with the relaxed crystal held. 14 runs were made, in cells of up to 56 atoms. The k-meshes have 16 to 18 points.", "The model leaves out anisotropy, which can hold a collinear order against a small gain.", "The Curie–Weiss temperature is much rougher than an ordering temperature, and can have the wrong sign where couplings compete.", "A coupling's neighbours are the number of such pairs that an atom of its first site has, on average.", "With the same couplings, quantum spins S would have mean-field and Curie–Weiss temperatures (S + 1)/S times as large as these classical ones.", "With a U the couplings and magnons may still be too strong. Classical spins order too low, which can hide that in the temperature.", "The remaining notes are on the crystal's structure and ground state.", "In our tests on oxides, the gap in r²SCAN with a U missed measured ones by 0.5 eV on average, and was about as often too wide as too narrow.", "r²SCAN+U can choose the wrong magnetic order, or give one to a crystal that really has none."], "caution": "Some of these results are doubtful; see the notes after them.", "structure": {"cell": {"a": 4.771, "b": 5.98, "c": 10.219, "alpha": 89.87, "beta": 89.87, "gamma": 89.7}, "sites": [["Mg", "1a", 0, 0, 0], ["Mg", "1c", 0, 0.5, 0], ["Mg", "1f", 0.5, 0, 0.5], ["Mg", "2i", 0.0095, 0.7494, 0.2757], ["Mg", "2i", 0.493, 0.7506, 0.7784], ["Fe", "1h", 0.5, 0.5, 0.5], ["Si", "2i", 0.0721, 0.2463, 0.4035], ["Si", "2i", 0.4261, 0.2499, 0.9064], ["O", "2i", 0.2107, 0.2469, 0.5519], ["O", "2i", 0.2146, 0.4621, 0.3315], ["O", "2i", 0.2255, 0.029, 0.3367], ["O", "2i", 0.2348, 0.7502, 0.0909], ["O", "2i", 0.2676, 0.7542, 0.5954], ["O", "2i", 0.277, 0.0338, 0.8372], ["O", "2i", 0.2773, 0.249, 0.0531], ["O", "2i", 0.2779, 0.4679, 0.8376]], "relaxed_in": "r²SCAN+U (U = 2.5 eV on Fe)", "starting_structure": "a calculated one from the Materials Project"}, "values": {"curie_temperature_K": null, "mean_field_temperature_K": null, "curie_weiss_temperature_K": -2.5, "model_keeps_the_order": false, "magnon_bandwidth_meV": null, "mean_spins_with_what_they_induce_μB": {"Fe": 4.0}, "chief_couplings": [{"pair": "Fe–Fe", "distance_Å": 4.77, "neighbours": 2, "J_meV": -0.15}, {"pair": "Fe–Fe", "distance_Å": 5.98, "neighbours": 2, "J_meV": -0.18}, {"pair": "Fe–Fe", "distance_Å": 7.63, "neighbours": 2, "J_meV": 0.01}]}, "ground_state": {"method": "r²SCAN+U", "program": "dft", "energy_above_hull_meV_per_atom": 1, "magnetic_order": "ferromagnetic", "kind_of_order_is_decided_in_this_method": false}, "notes_on_the_results": {"notes": ["They are fitted to E = −Σ J e·e over pairs of unit vectors, so a positive J favours parallel spins. There are 4 couplings, out to 10.2 Å, which take in those of longer bonds. Of the couplings, 1 is too small to tell from none, and taken as none. The fit has no separate term for one bond within that reach. The fit misses the energies by 0.00 meV per spin, where those energies span 0.65 meV per spin. One of the orders lies 0.65 meV per spin below the calculated order.", "All of one atom's couplings add up to: Fe −0.64 meV.", "Cooled in UppASD, the model ends in a spiral or canted state, 0.65 meV per spin below this order. In that state the Fe–Fe pairs at 4.77 Å that are parallel in this order have a mean cosine of −1.00, and the Fe–Fe pairs at 5.98 Å that are parallel in this order have a mean cosine of −1.00.", "In a classical Monte Carlo (UppASD) the cooled state orders at 1.1 K, against 2.6 K in mean field. Since that state isn't the collinear order that was calculated, neither of its temperatures is given as a value. In one direction its order has next to no stiffness, since its layers or chains are hardly coupled or since couplings cancel, and a lone layer or chain of such spins never quite orders. So the Monte Carlo's figure is only an estimate: the temperature at which the order spreads across the finite sample that was simulated, or across one of its layers. Whether and where the real crystal orders would depend on its anisotropy and on quantum fluctuations, which are left out.", "The remaining notes are on the crystal's structure and ground state.", "The magnetic order is undecided, since the lowest states are too close to rank with confidence.", "The gap depends on the order: in r²SCAN+U and on the same k-points, another state, with opposed spins and no net moment, has a gap that is 0.10 eV wider."]}, "run_times": {"this_property": ["r²SCAN+U single point, 14 runs (56 atoms, spin-polarised): from 14 s (16 k-points) to 25 s (18 k-points) on 16 vCPUs (AMD EPYC), summing to 4.9 min.", "UppASD, classical Heisenberg Monte Carlo temperature scan with the model's ground state (1 spin and 3 couplings per cell, supercells of some thousands of spins): 39 s on 16 vCPUs (AMD EPYC).", "Together these used 89 vCPU-minutes."]}}